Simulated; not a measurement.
{"formula": "Cd2ZnSe3", "space_group": "Imm2", "property": "a calculation that gave no result", "of": {"calculation": "a switching path"}, "method": {"name": "a switching path, for the crystal as relaxed in r²SCAN+rVV10", "program": "The DFT code for the ground state"}, "notes": ["The remaining notes are on the crystal's structure and ground state.", "The gap in r²SCAN+rVV10 is typically 20 to 30% too narrow, by our tests."], "structure": {"cell": {"a": 4.179, "b": 12.61, "c": 5.976}, "sites": [["Cd", "4d", 0, 0.3367, 0], ["Zn", "2a", 0, 0, 0.0014], ["Se", "2b", 0, 0.5, 0.7237], ["Se", "4d", 0, 0.1586, 0.7676]], "relaxed_in": "r²SCAN+rVV10", "starting_structure": "a calculated one from the Alexandria database"}, "ground_state": {"method": "r²SCAN+rVV10", "program": "dft", "energy_above_hull_meV_per_atom": 8, "magnetic_order": "none"}, "notes_on_the_results": {"notes": ["The polarisation would be the change from a reference, a non-polar structure halfway to the reversed crystal, and each one that DFT was given couldn't be relaxed, or changed too far as it relaxed. The search found only far references, which take a large shear, or a shift of over 1.2 Å for some atom or 0.56 Å as a root mean square. A real crystal may well not switch by so long a route. Of four far references that were found, DFT was given only the nearest two."]}, "run_times": {"this_calculation": ["The learned potential PET-OMat, screening of polarisation-switching paths (6 atoms, 4 paths): 21 s on 4 vCPUs (AMD EPYC).", "r²SCAN+rVV10 relaxation, 5 runs (6 atoms): from 9 s (320 k-points, 5 steps) to 31 s (784 k-points, 5 steps) on 16 vCPUs (AMD EPYC), summing to 1.9 min.", "r²SCAN+rVV10 relaxation (6 atoms, 64 k-points, 12 steps): 25 s on 4 vCPUs (AMD EPYC).", "r²SCAN+rVV10 single point (6 atoms, 675 k-points): 11 s on 4 vCPUs (AMD EPYC).", "Together these used 34 vCPU-minutes."]}}